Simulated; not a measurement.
{"formula": "Mg3InSn2", "space_group": "C2/c", "property": "Mössbauer parameters", "of": {"nucleus": "119Sn"}, "method": {"name": "r²SCAN", "program": "dft", "known_error": "In our tests its isomer shifts missed 27 measured ones by 0.12 mm/s on average, and its splittings were typically a quarter off, and too large for tin(II)."}, "notes": ["The parameters are for atoms at rest. Velocities are for the γ ray of 23.87 keV. The splitting has the sign of eQVzz, for the excited level's tabulated quadrupole moment Q of −132 mb (Stone, IAEA, INDC(NDS)-0833, 2021).", "The isomer shift is against CaSnO₃ or SnO₂, from the density at the nucleus by a straight line that is fitted to the measured shifts of 27 sites. How well it ranks similar crystals hasn't been tested.", "Spin–orbit coupling is left out, which can move the gradients at and beside In and Sn. In our tests it moved some heavy elements' by next to nothing, and Bi's in Bi₂Se₃ by over half.", "The remaining notes are on the crystal's structure and ground state.", "r²SCAN puts grey tin, the reference for Sn, about 0.1 eV per atom too far below white tin, the metal (against the real difference in Mehl et al., arXiv:2010.07168). So a metal's formation energy can be about 0.1 eV too high for each Sn atom, as our fit to measured intermetallics also finds, with a wide scatter. That changes its energy above the hull only where elemental Sn is a competing phase."], "caution": "The crystal's structure or ground state is in some doubt; see the notes after the results.", "values": {"sites": {"Sn": {"isomer_shift_mm_per_s": 2.35, "quadrupole_splitting_mm_per_s": -1.25, "Vzz_1e21_V_per_m2": 14.9, "asymmetry": 0.2, "Vzz_axis": "at 57° to its shortest bond (to Mg)"}}}, "structure": {"cell": {"a": 14.303, "b": 6.071, "c": 6.877, "beta": 103.78}, "sites": [["Mg", "4e", 0, 0.2317, 0.25], ["Mg", "8f", 0.1697, 0.5021, 0.084], ["In", "4e", 0, 0.7179, 0.25], ["Sn", "8f", 0.152, -0.0022, 0.5786]], "relaxed_in": "r²SCAN", "starting_structure": "a calculated one from the Alexandria database"}, "ground_state": {"method": "r²SCAN", "program": "dft", "energy_above_hull_meV_per_atom": 125, "magnetic_order": "none"}, "notes_on_the_results": {"notes": ["By Löwdin's projections, Sn's valence shell holds 1.71 s and 3.39 p electrons, of which the p orbital along the axis of Vzz holds 0.89 electrons, and the two across it 1.25 each on average. These counts move charge from anions to cations, so they compare only between sites with like neighbours, and to about 0.03 electron. In our tests such counts followed large changes of a gradient, but not always those of about 10%. In a few test crystals an s electron was worth about +3.6 mm/s of shift, and a p electron −0.4.", "The remaining notes are on the crystal's structure and ground state.", "Another structure of this formula, one from Alexandria in space group Cmmm, lies 29 meV per atom below the crystal."]}, "run_times": {"this_property": ["r²SCAN single point with electric field gradients, 2 runs (12 atoms): 17 s (360 k-points) and 29 s (720 k-points) on 16 vCPUs (Intel Xeon).", "r²SCAN single point (12 atoms, 360 k-points): 21 s on 16 vCPUs (Intel Xeon).", "Together these used 18 vCPU-minutes."]}}